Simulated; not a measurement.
{"formula": "Hf3C2N", "space_group": "Immm", "property": "optical response and colour of a metal", "method": {"name": "r²SCAN", "program": "dft", "known_error": "In our tests on 21 metals, its reflectance near 633 nm missed the measured one by 4 percentage points in the median, but by 19 to 28 in copper, TiN and AuAl₂, and in an earlier test by 38 in VN."}, "notes": ["The spectrum is that of independent particles, without local fields or spin–orbit coupling. The free electrons' damping isn't calculated, but taken as 0.1 eV. The transitions between bands are smeared by 0.1 eV, and their lifetimes, which would smooth peaks and dips, are left out.", "A reflectance is a flat surface's at normal incidence, and the colour is that of its mirror reflection in daylight. They and ε are means over polarisations. The film is free-standing and has that mean ε, and the sunlight is AM1.5G. The sphere is far smaller than the wavelength, and a value for a range is a mean over photon energy. The dip is the lowest clear local minimum from 390 to 750 nm, and its place is only rough.", "The lowest plasmon is taken as the first energy at which ε₁ rises through zero with an ε₂ under 2, or under 5 if that zero is sharp. The strongest peak of energy loss can lie far higher. Over 8 eV ε₁ often grazes zero, so the plasmon can be many eV wide, and another zero could have counted. Its energy hasn't been tested against measurement."], "structure": {"cell": {"a": 3.257, "b": 4.599, "c": 9.773}, "sites": [["Hf", "2a", 0, 0, 0], ["Hf", "4i", 0, 0, 0.3316], ["C", "4j", 0.5, 0, 0.167], ["N", "2d", 0.5, 0, 0.5]], "relaxed_in": "r²SCAN", "starting_structure": "a calculated one from the Alexandria database"}, "values": {"unscreened_plasma_energy_of_free_electrons_eV": 5.86, "least_unscreened_plasma_energy_over_polarisations_eV": 5.6, "polarisation_of_plasmon_and_onset": "none, as they are those of the mean ε", "lowest_plasmon_eV": 22.13, "interband_onset_eV": null, "reflectance_percent": {"450 nm": 28, "550 nm": 25, "633 nm": 26, "650 nm": 28}, "permittivity_at_633_nm": {"ε1": 1.6, "ε2": 5.2}, "dip_in_reflectance": {"wavelength_nm": 570, "reflectance_percent": 25}, "interband_ε2": {"0.5 eV": 9.7, "0.75 eV": 5.3, "1 eV": 3.8, "1.25 eV": 2.8, "1.5 eV": 5.2, "2 eV": 4.8, "3 eV": 6.9, "5 eV": 8.2}, "colour_CIELAB": {"L*": 58, "a*": 3, "b*": -4, "C*": 5}, "sunlight_absorbed_by_an_opaque_piece_percent": 49, "daylight_through_a_10_nm_film_percent": 58, "width_of_hyperbolic_range_eV": 0.0, "absorption_of_a_small_sphere_in_water_um2_per_um3": {"400 to 700 nm": 17, "700 to 1350 nm": 16}, "mean_interband_ε2_from_800_to_2500_nm": 4.9}, "ground_state": {"method": "r²SCAN", "program": "dft", "energy_above_hull_meV_per_atom": 0, "magnetic_order": "none"}, "notes_on_the_results": {"notes": ["The free electrons' plasma energy is 5.86 eV (5.8 along a, 6.1 along b and 5.6 along c). The mean ε₁ first rises through zero at 1.82 eV, but with an ε₂ of 5.3 that is too damped to count as a plasmon. The lowest zero that is sharp, or has little loss, is the plasmon at 22.13 eV.", "Up to 8 eV, the mean ε₂ of the transitions between bands has a local peak of 9.9 at 6.2 eV. It is already over 1 at 0.3 eV, the lowest energy that is looked at, so no onset is given. A clear window, in which it stays under 1 just above the plasmon, is looked for only where the plasmon lies under 5 eV.", "At 633 nm, depending on the polarisation, it reflects 28% along a, 25% along b and 26% along c, a contrast of 3 points.", "Between 0.5 and 5 eV, a small sphere of it in water absorbs with its most prominent peak at 1.68 eV, where its cross-section for each volume is 28 μm² per μm³ and ε is −1.6 + 5.3i for the polarisation that absorbs most. The sphere's plasmon needs ε₁ near −3.5 and a small ε₂.", "From 1.77 eV to 1.89 eV, ε₁ is negative for one polarisation and positive for another. But to count as hyperbolic it has to be larger in size than ε₂ in both, and no such range is 0.05 eV wide. Within that stretch it comes nearest at 1.83 eV, where ε is −0.73 + 5.4i along a, 0.50 + 5.0i along b and 0.74 + 5.4i along c."]}, "run_times": {"this_property": ["r²SCAN single point with independent-particle optics (6 atoms, 960 k-points, 40 empty bands): 38 min on 4 vCPUs (AMD EPYC)."]}}